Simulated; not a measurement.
{"formula": "Mn2TaGa", "space_group": "Fm-3m", "property": "relaxed structure and formation energy", "method": {"name": "r²SCAN", "program": "our DFT code", "known_error": "On magnetic metals in our tests, it missed measured formation enthalpies by 0.08 eV per atom and volumes by 2% on average. Its competing phases and elements may have used any of our builds. Put on one zero, their energies agreed within 0.13 meV per atom in nine of ten, but about one magnetic run in fifty ended in another state."}, "notes": ["A learned potential took the relaxation's first steps, and DFT finished it. No distortion of lower symmetry was looked for, except any that an order of spins or orbitals brings, so the crystal may be unstable against one.", "The values with spin–orbit coupling rest on a further run, with no atom moved and the spins started along c. All the others leave it out.", "The hull is built from a list of measured and predicted phases of these elements, in the same method. Most of those were relaxed by a learned potential and then loosely by DFT, which in a few left the potential's cell as it was.", "In our tests the cohesive energies of 22 transition metals missed by 0.4 eV per atom on average, and a compound carries its elements' errors in proportion.", "The states at the Fermi level are averaged over about 0.1 eV.", "Our list of phases has no other structure of this formula, so none was compared.", "The magnetic orders were compared without spin–orbit coupling, which is strong on Ta, and can change which is lowest.", "r²SCAN can give a metal moments that are too large, or that the real one lacks, and can choose the wrong order.", "r²SCAN's large moments on Mn made several metals' volumes over 5% too large in our tests."], "structure": {"cell": {"a": 6.152}, "sites": [["Mn", "8c", 0.25, 0.25, 0.25], ["Ta", "4a", 0, 0, 0], ["Ga", "4b", 0.5, 0.5, 0.5]], "relaxed_in": "r²SCAN", "before_relaxation": {"source": "a calculated one from the Alexandria database", "space_group": "Fm-3m", "cell": {"a": 5.993}, "sites": [["Mn", "8c", 0.25, 0.25, 0.25], ["Ta", "4a", 0, 0, 0], ["Ga", "4b", 0.5, 0.5, 0.5]]}}, "values": {"formation_energy_eV_per_atom": -0.151, "energy_above_hull_meV_per_atom": 68, "cohesive_energy_eV_per_atom": 4.46, "band_gap_eV": 0.0, "states_at_fermi_level_per_eV_per_atom": 0.68, "unenhanced_sommerfeld_coefficient_mJ_per_K2_per_mol_of_atoms": 1.61, "density_g_per_cm3": 10.29, "volume_Å3_per_atom": 14.55, "magnetic_order": "ferrimagnetic", "kind_of_order_is_decided_in_this_method": true, "net_moment_μB_per_formula_unit": 5.04, "formation_energy_with_spin_orbit_eV_per_atom": -0.152, "band_gap_with_spin_orbit_eV": 0.0, "states_at_fermi_level_with_spin_orbit_per_eV_per_atom": 0.61, "dimensions_of_bonding": 3, "is_polar": false, "nearest_neighbours_Å": {"Mn–Ga": 2.66, "Mn–Ta": 2.66}, "neighbours": {"Mn": "4 Ga at 2.66 Å, 4 Ta at 2.66 Å and 6 Mn at 3.08 Å", "Ta": "8 Mn at 2.66 Å and 6 Ga at 3.08 Å", "Ga": "8 Mn at 2.66 Å and 6 Ta at 3.08 Å"}, "lowest_mixture_of_other_formulas": [{"formula": "Mn3Ga", "space_group": "I4/mmm", "share_of_atoms": 0.556, "formation_energy_eV_per_atom": -0.172, "structure_is_from": "the Materials Project"}, {"formula": "Ta3Ga2", "space_group": "P4/mbm", "share_of_atoms": 0.278, "formation_energy_eV_per_atom": -0.364, "structure_is_from": "the Materials Project"}, {"formula": "TaMn", "space_group": "Pm-3m", "share_of_atoms": 0.167, "formation_energy_eV_per_atom": -0.131, "structure_is_by_analogy": true}], "energy_above_that_mixture_meV_per_atom": 68}, "repeats": [{"of": "relaxation and ground state", "report": ["VASP relaxed Mn₂TaGa again in r²SCAN, from our DFT code's structure but with its own starting spins, with VASP's own PAW files and energies of the elements. Our DFT code's values are in brackets.", "It has space group Fm-3m, with a = 6.154 Å (6.152 Å).", "Formation energy: −0.148 eV per atom (−0.151).", "Volume: 14.57 Å³ per atom (14.55).", "Gap: 0.00 eV (0.00).", "Net moment: 5.04 μB per formula unit (5.04).", "Largest site moment: 3.14 μB (3.13).", "Magnetism: ferrimagnetic, with a net moment of 5.04 μB per formula unit (μ₀M = 1.009 T). The moments within atomic spheres, whose radii are about 0.4 of each atom's shortest bond and so grow with it, are Mn 3.14, Ta −0.83, Ga −0.06 μB.", "This is the lowest state found from seven collinear starts. On the structure relaxed from parallel spins, rougher runs with fewer k-points give the states these energies in meV per Mn, by the share of Mn–Mn pairs that are opposed: parallel on Mn with Ta opposed, 0; 2/3 at 3.08 Å, +103; half at 3.08 Å, +104; 1/3 at 3.08 Å, +234; all at 3.08 Å (1.7 μB on Mn), +540. With each relaxed and with the full k-points, the best other state whose large spins aren't parallel lies 95 meV per Mn higher. The list leaves out further states, from +363 up."], "run_times": {"this_calculation": ["The learned potential PET-OMat, finite-difference Hessian to precondition DFT's relaxation, 5 runs: from 9 s to 10 s (both of those: 8 atoms) on 4 vCPUs (AMD EPYC), summing to 49 s."]}}], "notes_on_the_results": {"notes": ["The formation energy is relative to antiferromagnetic δ-Mn (lower in r²SCAN than its usual form), bcc Ta and α-Ga."]}, "run_times": {"relaxation_and_ground_state": ["The learned potential PET-OMat, first guess at the structure, which DFT may not use (4 atoms): 9 s on 4 vCPUs (AMD EPYC).", "Our DFT code, r²SCAN single point, 3 runs (4 atoms, spin-polarised): from 11 s (6×6×6 k-mesh) to 16 s (9×9×9 k-mesh, light settings) on 4 vCPUs (Intel Xeon), summing to 40 s.", "Our DFT code, r²SCAN relaxation (4 atoms, 9×9×9 k-mesh, spin-polarised, 7 steps): 19 s on 4 vCPUs (Intel Xeon).", "Our DFT code, r²SCAN relaxation, 3 runs (spin-polarised): from 8 s (4 atoms, 15×15×15 k-mesh, 4 steps) to 18 s (8 atoms, 360 k-points, 7 steps) on 16 vCPUs (Intel Xeon), summing to 38 s.", "Our DFT code, r²SCAN single point, 7 runs (spin-polarised): from 11 s (4 atoms, 1,024 k-points, light settings) to 44 s (8 atoms, 512 k-points, light settings) on 4 vCPUs (Intel Xeon), summing to 3.1 min.", "Our DFT code, r²SCAN single point with band energies (4 atoms, 15×15×15 k-mesh, bands at 132 k-points, spin-polarised): 30 s on 4 vCPUs (Intel Xeon).", "Our DFT code, r²SCAN single point with density of states (4 atoms, 13×13×13 k-mesh, spin-polarised): 21 s on 4 vCPUs (Intel Xeon).", "Our DFT code, r²SCAN+SOC single point with density of states (4 atoms, 13×13×13 k-mesh): 19 s on 16 vCPUs (Intel Xeon).", "Together these used 36 vCPU-minutes."]}}